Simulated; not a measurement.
{"material": "amorphous SiO₂/largely crystalline HfO₂ with an oxide layer of 50% Ta and 50% V", "family": "dipole layers between amorphous silica and largely crystalline hafnia", "design": {"dopant": "Ta", "codopant": "V", "share": 50}, "added_cations_1e14_per_cm2": {"Ta": 3.63, "V": 3.63}, "method": "Learned potentials made this structure. NEP89 quenched the two films, and PET-MAD relaxed them, and then, with every mass set to 25 u, melted the middle of the stack at 5000 K, held it at 3200 K for 4.5 ps, cooled it to 1400 K in 9 ps and then to 100 K, and relaxed it. r²SCAN at 500 eV (PAW, Γ point, dipole correction) then relaxed it for up to 12 steps, towards 0.12 eV/Å. Atoms tagged 0 stayed where the potentials put them, and those tagged 2 moved as one body. The undoped stacks' and crystalline oxides' values were calculated beforehand in the DFT code, with the same PAW files. A threshold shift is the vacuum step of a blank, which is the same stack with a layer of HfO₂, less this stack's.", "check_against_measurements": "This method missed its check: for six elements, differences between mean shifts were 0.32 V off, where 0.25 was allowed and predicting no change gives 0.44. That supports a large change's direction, and not its size. The other quantities are unchecked. No measured shift was compared for V.", "limits": "There is no silicon channel, gate metal or fixed charge, and the layer was put at the interface by hand. The potentials have no explicit long-range electrostatics. PET-MAD's energies favour large dipoles more than r²SCAN's do, so it probably exaggerates differences between layers. The slab's free faces can set its gap. The melt's height is fixed by an assumed volume for each oxide, which the added thickness mostly repeats.", "note": "This is one small glass. Its step scatters from glass to glass by 0.6 to 1.2 V, depending on the layer, so only the mean of many is a prediction. A state's shares are as the DFT code divides it among the atoms, and another division would give other shares.", "zero_of_the_shifts": "The blank only adds HfO₂ to HfO₂, which should shift nothing, yet its vacuum step lies 0.26 ± 0.05 V from that of the stack with no layer, for an unknown cause. So the zero of these shifts is unsure by about that much, and those from the blank were mostly more negative than the measured ones.", "threshold_shift_of_all_cells_V": {"mean": -0.324, "standard_error": 0.056, "cells": 124, "mean_from_the_stack_with_no_layer": -0.07}, "r2SCAN": {"vacuum_step_hafnia_less_silica_eV": -0.457, "slab_gap_eV": 1.568, "highest_filled_state_shares": {"Si": 0.0, "O": 0.95, "Hf": 0.05, "Ta": 0.0, "V": 0.0}, "lowest_empty_state_shares": {"Si": 0.01, "O": 0.26, "Hf": 0.01, "Ta": 0.03, "V": 0.71}, "threshold_shift_V": -1.016, "largest_force_left_eV_per_angstrom": 0.118, "dopants": {"Ta": {"effective_coordination_number": 4.64, "oxygen_bond_angstrom": 1.908, "share_of_its_oxygens_on_Si": 0.11, "share_of_its_oxygens_on_Hf": 0.68}, "V": {"effective_coordination_number": 3.66, "oxygen_bond_angstrom": 1.708, "share_of_its_oxygens_on_Si": 0.13, "share_of_its_oxygens_on_Hf": 0.53}}, "Si_O_Si_bridges": 45, "oxygens_on_one_Si": 6, "O_O_bonds": 0}, "structure_from_the_learned_potentials": {"cell_angstrom": [10.5, 10.5, 30.0], "elements": "Si Si O O O O O Si O O Si O O O Si O O O Si O O Si Si O O O O Si O O O O Si O Si O Si O Si O O O O O Si O Si Si Si O O Si Si O O O O O O Si O O O O O Si O Si Si O Si O O O O Hf O Hf Hf Hf O O O O O O Hf Hf Hf O O O Hf Hf Hf O O O O O Hf O O O O Hf Hf O O Hf O Hf O O O Hf Hf O O O Hf Hf O O Hf O Hf Hf O Hf O Hf O O O O O O O O O O O O O Ta O O O O Ta O O O Ta O V V O O O V O O O V O O O Ta O O", "tags": "0001110101000000110010010001101100011110110111111000000001011011000101102221221221121121121221121121222211112222121212121211112221221111111122221111111111111111111111111111", "positions_angstrom": [[7.484, 8.54, 6.312], [7.099, 0.85, 6.301], [1.597, 6.34, 5.97], [5.805, 0.943, 12.124], [5.508, 4.343, 12.388], [8.339, 0.572, 11.558], [4.735, 9.194, 8.979], [3.195, 8.365, 11.564], [6.748, 2.186, 5.434], [0.38, 0.645, 11.088], [2.865, 2.581, 6.437], [6.34, 3.605, 7.545], [8.898, 7.745, 6.359], [1.711, 3.65, 6.0], [1.023, 4.974, 6.611], [5.766, 0.5, 7.2], [4.002, 6.959, 11.267], [7.942, 4.801, 11.996], [5.43, 6.338, 6.076], [4.28, 2.982, 5.797], [6.982, 2.718, 10.721], [6.027, 9.98, 8.451], [9.657, 0.68, 8.131], [9.894, 3.032, 11.466], [5.428, 6.012, 7.691], [2.886, 7.628, 7.927], [1.308, 4.886, 8.213], [4.367, 4.652, 13.494], [1.785, 6.104, 10.415], [9.919, 5.189, 6.42], [6.63, 0.307, 9.677], [10.0, 5.011, 13.273], [6.574, 5.019, 8.328], [10.076, 2.051, 8.925], [5.82, 3.424, 6.004], [1.694, 2.803, 10.293], [6.945, 1.138, 11.01], [3.052, 4.964, 12.593], [3.162, 5.538, 11.046], [6.456, 7.503, 5.646], [4.008, 1.552, 10.245], [9.938, 5.337, 10.388], [7.07, 8.876, 7.86], [4.094, 7.929, 18.183], [6.652, 4.2, 11.258], [6.369, 5.027, 9.911], [9.547, 4.584, 11.791], [4.244, 0.84, 11.707], [9.563, 10.193, 10.937], [3.097, 2.569, 8.037], [2.08, 8.963, 5.841], [1.762, 10.338, 6.671], [2.645, 7.499, 6.322], [8.332, 1.097, 7.321], [2.472, 10.2, 8.115], [7.482, 9.965, 5.5], [10.321, 6.966, 8.37], [2.376, 8.743, 10.229], [4.007, 6.961, 5.633], [0.588, 5.849, 9.351], [0.191, 9.188, 14.685], [2.395, 1.121, 5.916], [9.419, 10.037, 9.308], [3.716, 4.311, 10.098], [0.201, 0.15, 7.0], [9.241, 6.435, 7.249], [7.943, 5.784, 7.94], [0.252, 2.144, 10.435], [3.154, 8.936, 8.849], [9.56, 8.894, 11.934], [3.159, 2.821, 9.632], [5.884, 4.93, 5.348], [5.62, 4.205, 22.635], [5.622, 7.706, 22.629], [8.148, 0.712, 22.83], [0.338, 7.701, 20.533], [8.145, 7.71, 22.827], [4.364, 0.705, 24.213], [3.581, 1.732, 18.168], [9.613, 4.208, 24.225], [2.894, 7.702, 22.82], [4.61, 0.052, 18.633], [8.072, 6.18, 16.749], [0.373, 0.718, 22.631], [2.334, 0.032, 14.108], [5.48, 5.556, 17.165], [4.365, 4.203, 24.218], [3.195, 9.231, 19.395], [0.684, 0.732, 20.514], [5.653, 2.457, 24.593], [7.05, 4.08, 15.369], [0.369, 4.206, 22.642], [9.614, 7.708, 24.214], [0.355, 2.736, 16.729], [1.855, 4.283, 19.954], [3.214, 2.451, 24.647], [1.412, 6.021, 20.993], [0.472, 5.304, 18.686], [0.405, 9.46, 24.576], [8.11, 9.511, 14.691], [1.782, 9.456, 23.108], [0.371, 7.704, 22.631], [2.898, 0.708, 22.822], [3.215, 9.453, 24.634], [1.89, 3.048, 18.129], [5.551, 0.509, 20.48], [5.523, 4.101, 20.517], [4.256, 9.604, 20.954], [8.464, 5.963, 24.646], [9.617, 0.709, 24.216], [5.624, 0.716, 22.633], [1.778, 2.456, 23.121], [2.844, 8.314, 15.473], [5.653, 9.456, 24.58], [3.736, 4.744, 19.94], [7.03, 5.958, 23.118], [8.822, 5.103, 14.945], [8.145, 4.209, 22.839], [5.07, 3.023, 17.092], [3.215, 5.958, 24.644], [7.545, 6.11, 18.903], [7.032, 9.46, 23.117], [1.672, 2.523, 20.953], [7.02, 9.564, 20.921], [8.077, 9.292, 19.295], [6.831, 2.429, 20.997], [4.362, 7.703, 24.208], [1.777, 5.953, 23.121], [8.466, 9.459, 24.645], [4.209, 7.092, 16.492], [0.404, 5.96, 24.592], [7.029, 2.459, 23.123], [10.188, 4.465, 16.068], [9.411, 1.632, 15.28], [6.993, 7.92, 18.186], [5.926, 8.066, 15.755], [6.586, 5.864, 20.647], [1.592, 9.341, 21.002], [7.248, 0.712, 18.973], [2.473, 6.012, 16.835], [8.466, 2.458, 24.652], [5.653, 5.957, 24.585], [0.405, 2.455, 24.595], [2.894, 4.204, 22.836], [8.585, 9.548, 17.143], [7.666, 7.991, 16.2], [9.176, 2.556, 17.83], [4.702, 5.67, 14.721], [4.315, 3.355, 14.552], [8.975, 7.232, 19.762], [9.761, 10.467, 15.845], [1.51, 7.835, 18.866], [9.556, 1.963, 20.397], [4.605, 2.298, 19.846], [8.118, 2.351, 19.323], [9.89, 9.686, 19.931], [1.869, 8.955, 14.291], [1.068, 6.562, 17.641], [2.154, 8.097, 12.793], [4.004, 9.733, 11.869], [3.391, 1.756, 12.701], [8.355, 8.497, 13.253], [7.157, 4.043, 19.008], [6.971, 8.369, 12.532], [2.142, 0.505, 19.096], [5.482, 4.246, 16.042], [0.598, 0.589, 16.912], [10.461, 7.287, 16.695], [8.422, 7.084, 14.431], [3.013, 1.828, 14.599], [3.577, 1.144, 16.209], [1.498, 2.706, 14.991]]}, "structure_after_r2SCAN": {"cell_angstrom": [10.5, 10.5, 30.0], "elements": "Si Si O O O O O Si O O Si O O O Si O O O Si O O Si Si O O O O Si O O O O Si O Si O Si O Si O O O O O Si O Si Si Si O O Si Si O O O O O O Si O O O O O Si O Si Si O Si O O O O Hf O Hf Hf Hf O O O O O O Hf Hf Hf O O O Hf Hf Hf O O O O O Hf O O O O Hf Hf O O Hf O Hf O O O Hf Hf O O O Hf Hf O O Hf O Hf Hf O Hf O Hf O O O O O O O O O O O O O Ta O O O O Ta O O O Ta O V V O O O V O O O V O O O Ta O O", "tags": "0001110101000000110010010001101100011110110111111000000001011011000101102221221221121121121221121121222211112222121212121211112221221111111122221111111111111111111111111111", "positions_angstrom": [[7.484, 8.54, 6.312], [7.099, 0.85, 6.301], [1.597, 6.34, 5.97], [5.891, 0.945, 12.097], [5.573, 4.239, 12.306], [8.418, 0.471, 11.552], [4.735, 9.194, 8.979], [3.303, 8.344, 11.516], [6.748, 2.186, 5.434], [0.442, 0.604, 11.025], [2.865, 2.581, 6.437], [6.34, 3.605, 7.545], [8.898, 7.745, 6.359], [1.711, 3.65, 6.0], [1.023, 4.974, 6.611], [5.766, 0.5, 7.2], [4.082, 6.945, 11.131], [8.03, 4.726, 12.02], [5.43, 6.338, 6.076], [4.28, 2.982, 5.797], [7.135, 2.668, 10.682], [6.027, 9.98, 8.451], [9.657, 0.68, 8.131], [9.977, 3.0, 11.467], [5.428, 6.012, 7.691], [2.886, 7.628, 7.927], [1.308, 4.886, 8.213], [4.452, 4.636, 13.395], [1.8, 6.099, 10.399], [9.919, 5.189, 6.42], [6.675, 0.272, 9.673], [10.166, 5.087, 13.164], [6.574, 5.019, 8.328], [10.076, 2.051, 8.925], [5.82, 3.424, 6.004], [1.76, 2.759, 10.293], [7.047, 1.094, 10.998], [3.135, 4.977, 12.517], [3.207, 5.543, 10.972], [6.456, 7.503, 5.646], [4.125, 1.55, 10.157], [9.948, 5.286, 10.327], [7.07, 8.876, 7.86], [4.275, 7.819, 18.056], [6.762, 4.135, 11.234], [6.44, 4.987, 9.913], [9.639, 4.559, 11.757], [4.351, 0.822, 11.613], [9.645, 10.135, 10.871], [3.097, 2.569, 8.037], [2.08, 8.963, 5.841], [1.762, 10.338, 6.671], [2.645, 7.499, 6.322], [8.332, 1.097, 7.321], [2.472, 10.2, 8.115], [7.482, 9.965, 5.5], [10.321, 6.966, 8.37], [2.393, 8.736, 10.24], [4.007, 6.961, 5.633], [0.599, 5.85, 9.338], [0.271, 9.243, 14.445], [2.395, 1.121, 5.916], [9.438, 10.007, 9.257], [3.752, 4.312, 10.03], [0.201, 0.15, 7.0], [9.241, 6.435, 7.249], [7.943, 5.784, 7.94], [0.308, 2.117, 10.415], [3.154, 8.936, 8.849], [9.674, 8.776, 11.761], [3.214, 2.808, 9.616], [5.884, 4.93, 5.348], [5.786, 4.196, 22.335], [5.788, 7.697, 22.328], [8.313, 0.703, 22.529], [0.483, 7.697, 20.232], [8.31, 7.701, 22.526], [4.529, 0.696, 23.912], [3.709, 1.719, 17.972], [9.779, 4.199, 23.924], [3.059, 7.694, 22.519], [4.742, 0.024, 18.369], [8.212, 6.217, 16.495], [0.538, 0.71, 22.33], [2.513, -0.023, 13.968], [5.67, 5.568, 17.003], [4.53, 4.195, 23.917], [3.347, 9.205, 19.146], [0.834, 0.724, 20.229], [5.819, 2.449, 24.292], [7.182, 4.051, 15.206], [0.535, 4.197, 22.341], [9.779, 7.7, 23.913], [0.481, 2.732, 16.535], [1.996, 4.286, 19.71], [3.38, 2.442, 24.346], [1.59, 6.04, 20.69], [0.599, 5.294, 18.416], [0.571, 9.451, 24.275], [8.146, 9.505, 14.428], [1.947, 9.447, 22.808], [0.537, 7.696, 22.33], [3.063, 0.7, 22.521], [3.38, 9.445, 24.333], [2.002, 3.035, 17.896], [5.704, 0.475, 20.21], [5.676, 4.088, 20.237], [4.399, 9.593, 20.7], [8.629, 5.955, 24.345], [9.782, 0.701, 23.915], [5.79, 0.707, 22.333], [1.943, 2.447, 22.82], [2.878, 8.375, 15.516], [5.818, 9.448, 24.279], [3.885, 4.701, 19.634], [7.195, 5.949, 22.817], [8.941, 5.116, 14.813], [8.31, 4.2, 22.538], [5.212, 3.014, 16.927], [3.38, 5.95, 24.343], [7.651, 6.115, 18.633], [7.198, 9.451, 22.816], [1.842, 2.502, 20.656], [7.18, 9.548, 20.627], [8.239, 9.28, 19.013], [7.01, 2.428, 20.695], [4.528, 7.694, 23.907], [1.943, 5.944, 22.82], [8.632, 9.45, 24.344], [4.335, 7.07, 16.335], [0.569, 5.952, 24.291], [7.195, 2.451, 22.822], [10.33, 4.457, 15.889], [9.456, 1.668, 14.903], [7.103, 7.929, 17.916], [5.97, 8.107, 15.52], [6.729, 5.856, 20.373], [1.753, 9.314, 20.696], [7.384, 0.69, 18.685], [2.656, 5.923, 16.605], [8.631, 2.449, 24.351], [5.819, 5.948, 24.284], [0.571, 2.446, 24.294], [3.059, 4.196, 22.535], [8.668, 9.557, 16.864], [7.715, 8.027, 15.947], [9.215, 2.501, 17.458], [4.864, 5.671, 14.572], [4.381, 3.364, 14.462], [9.112, 7.237, 19.452], [9.782, 10.537, 15.539], [1.603, 7.836, 18.521], [9.745, 1.99, 20.02], [4.751, 2.262, 19.629], [8.243, 2.333, 19.019], [10.042, 9.676, 19.662], [1.972, 8.943, 14.24], [1.212, 6.517, 17.337], [2.372, 8.016, 12.806], [4.124, 9.715, 11.761], [3.468, 1.754, 12.559], [8.393, 8.456, 13.023], [7.303, 4.041, 18.717], [7.027, 8.344, 12.259], [2.268, 0.475, 18.8], [5.631, 4.239, 15.887], [0.621, 0.601, 16.643], [10.644, 7.164, 16.288], [8.415, 7.069, 14.18], [3.112, 1.816, 14.45], [3.701, 1.124, 16.03], [1.559, 2.645, 14.779]]}, "run_times": ["melt and quench of 2 cells with the learned potential PET-MAD, 64 runs (172 atoms): 1,992 to 7,139 s each on 4 vCPUs (AMD EPYC, Intel Xeon).", "r²SCAN relaxation, 128 runs (172 atoms): 123 to 1,000 s each on 16 vCPUs (AMD EPYC, Intel Xeon).", "HSE06 single point, 4 runs (172 atoms): 624 to 1,039 s each on 16 vCPUs (AMD EPYC, Intel Xeon)."]}